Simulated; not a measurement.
{"formula": "LaPt3Ge", "space_group": "I4mm", "property": "orbital make-up of the electronic states", "method": {"name": "r²SCAN, with Löwdin's projections of the states", "program": "our DFT code", "known_error": "In our tests on 61 crystals, our DFT code and VASP agreed within 0.05 eV on a centre and 1 point on a share nine times in ten, but another choice of orbitals often changes a share by 10 to 60% of itself, and typically moves a centre by 0.1 eV, or by 0.3 for an early metal's d and 0.7 for a metal's p."}, "notes": ["Our DFT code projects the states on free atoms' orbitals, made orthogonal by Löwdin's method, and our own script averages over energy, so counts and shares are approximate.", "A shell's centre is the mean energy of the middle 80% of its filled states, over all its element's atoms, and its marks are the means around their 10% and 90% points. Its count includes its share of the bonds, so a formally empty shell has one too.", "Energies are from the Fermi level, and states are counted down to −12 eV, or −17 for La 5d, Ge 4s and Ge 4p. A shell may have gaps between its marks, so its centre is a mean and needn't be a level. Weight in a distant band can pull a mark far out, and the centre too.", "Densities of states are of both spins, and are converged to about 5%, except beside narrow peaks and in dips. Those at the Fermi level are averaged over about 0.1 eV, so beside a steep edge they take in its tail.", "The rest of the states lies in shells that aren't named, such as most elements' outer s, or in no orbital, as between the atoms. Most metals' empty p shells aren't projected on, so their neighbours' counts and shares take in part of that weight.", "The d shell of La is wide enough to take in part of the neighbours' states, so its weight in the filled states and at the Fermi level can be too high.", "The f shell of La is empty in the free atom, so its count is mixed in from other states, and its weight in the filled states and at the Fermi level depends much on the projection.", "These states are calculated without spin–orbit coupling, which would split Pt 5d."], "values": {"filled_shells": {"La 5d": {"electrons_per_atom": 2.1, "centre_eV": -3.2, "lower_mark_eV": -7.1, "upper_mark_eV": -0.4}, "La 4f": {"electrons_per_atom": 0.2, "centre_eV": -2.41, "lower_mark_eV": -5.1, "upper_mark_eV": -0.3}, "Pt 5d": {"electrons_per_atom": 9.0, "centre_eV": -3.6, "lower_mark_eV": -5.5, "upper_mark_eV": -1.7}, "Ge 4s": {"electrons_per_atom": 1.4, "centre_eV": -9.81, "lower_mark_eV": -10.9, "upper_mark_eV": -3.2}, "Ge 4p": {"electrons_per_atom": 2.7, "centre_eV": -4.41, "lower_mark_eV": -6.6, "upper_mark_eV": -0.9}}, "states_at_the_fermi_level_per_eV_per_atom": 0.52, "mean_states_per_eV_per_atom_in_ranges_from_the_fermi_level": {"−1.5 to 0 eV": 0.43, "−0.3 to 0 eV": 0.51, "0 to 0.3 eV": 0.51, "0 to 1.5 eV": 0.52}, "shares_at_the_fermi_level_percent": {"Pt 5d": 32, "La 5d": 24, "Ge 4p": 15, "La 4f": 4, "Ge 4s": 3, "the rest": 22}, "states_at_the_fermi_level_per_eV_per_atom_of_its_element": {"La 5d": 0.62, "La 4f": 0.098, "Pt 5d": 0.28, "Ge 4s": 0.082, "Ge 4p": 0.4}}, "structure": {"cell": {"a": 4.139, "c": 11.222}, "sites": [["La", "2a", 0, 0, 0], ["Pt", "2a", 0, 0, 0.419], ["Pt", "4b", 0, 0.5, 0.2531], ["Ge", "2a", 0, 0, 0.6326]], "relaxed_in": "r²SCAN", "starting_structure": "a calculated one from the Alexandria database"}, "ground_state": {"method": "r²SCAN", "program": "our DFT code", "energy_above_hull_meV_per_atom": 16, "magnetic_order": "none"}, "notes_on_the_results": {"notes": ["Within 1.5 eV of the Fermi level the density of states, per eV and atom and averaged over about 0.1 eV, is highest (0.77) at the lower end of that range. Within 1.5 eV of the Fermi level it is lowest (0.23) at −0.65 eV.", "The remaining notes are on the crystal's structure and ground state.", "The crystal lies 16 meV per atom above another structure of this formula, one built by analogy with a form of LaPd₃Ge, in space group Cmcm."]}, "run_times": {"this_property": ["Our DFT code, r²SCAN single point with density of states (5 atoms, 9×9×9 k-mesh, 17×17×17 k-mesh for the density of states): 57 s on 4 vCPUs (Intel Xeon)."]}}